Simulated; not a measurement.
{"formula": "C13H12ClN3O3S", "space_group": "P-1", "property": "electric field gradients and quadrupole couplings", "method": {"name": "r²SCAN+rVV10", "program": "dft", "known_error": "In our tests on 74 crystals, 83 quadrupole couplings of various elements lay typically 10% from the measured ones, and within 25% four times in five, though small ones can be far off."}, "notes": ["The gradients are for atoms at rest. Vzz is the tensor's principal value of largest size. A coupling is the size of eQVzz/h, for the isotope's tabulated quadrupole moment Q (Stone, IAEA, INDC(NDS)-0833, 2021). A site's number counts its element's sites in the structure's order.", "Our tests had no ²H, and no ¹⁴N in a molecule. Where water or a CH₃, NH₃ or NH₄ group turns, a measured coupling is an average, and can be far smaller.", "The remaining notes are on the crystal's structure and ground state.", "In a crystal of molecules, the gap in r²SCAN+rVV10 was typically 35 to 45% narrower than by G₀W₀ in our tests."], "caution": "Some of these results are doubtful; see the notes after them.", "structure": {"cell": {"a": 7.79, "b": 9.253, "c": 9.997, "alpha": 90.12, "beta": 108.35, "gamma": 103.96}, "sites": [["C", "2i", 0.0074, 0.2937, 0.4162], ["C", "2i", 0.0316, 0.6549, 0.7197], ["C", "2i", 0.1081, 0.6959, 0.5034], ["C", "2i", 0.1867, 0.6004, 0.7764], ["C", "2i", 0.1894, 0.8967, 0.1136], ["C", "2i", 0.2046, 0.1494, 0.5743], ["C", "2i", 0.2139, 0.9492, 0.9891], ["C", "2i", 0.2245, 0.9972, 0.2278], ["C", "2i", 0.263, 0.6398, 0.5598], ["C", "2i", 0.2729, 0.1014, 0.9836], ["C", "2i", 0.303, 0.5939, 0.6962], ["C", "2i", 0.3053, 0.1947, 0.1037], ["C", "2i", 0.3871, 0.1079, 0.6012], ["H", "2i", 0.0616, 0.3415, 0.2203], ["H", "2i", 0.074, 0.729, 0.3968], ["H", "2i", 0.1868, 0.8735, 0.8979], ["H", "2i", 0.2011, 0.9582, 0.3244], ["H", "2i", 0.2175, 0.5638, 0.8825], ["H", "2i", 0.2441, 0.2484, 0.4003], ["H", "2i", 0.2885, 0.1468, 0.8871], ["H", "2i", 0.3502, 0.6278, 0.497], ["H", "2i", 0.3687, -0.0081, 0.627], ["H", "2i", 0.3849, 0.3767, 0.0032], ["H", "2i", 0.4418, 0.1245, 0.513], ["H", "2i", 0.4888, 0.1789, 0.6934], ["O", "2i", 0.1049, 0.1088, 0.6474], ["O", "2i", 0.4077, 0.4782, 0.3325], ["O", "2i", 0.4534, 0.396, 0.842], ["N", "2i", 0.1645, 0.2385, 0.4652], ["N", "2i", 0.2828, 0.1448, 0.2235], ["N", "2i", 0.3588, 0.3491, 0.0953], ["S", "2i", 0.4984, 0.4715, 0.2292], ["Cl", "2i", 0.1146, 0.7067, 0.1275]], "relaxed_in": "r²SCAN+rVV10", "starting_structure": "a measured one from the Crystallography Open Database"}, "values": {"sites": {"C1": {"Vzz_1e21_V_per_m2": -3.08, "asymmetry": 0.56}, "C2": {"Vzz_1e21_V_per_m2": 2.32, "asymmetry": 0.23}, "C3": {"Vzz_1e21_V_per_m2": 2.56, "asymmetry": 0.39}, "C4": {"Vzz_1e21_V_per_m2": 2.94, "asymmetry": 0.17}, "C5": {"Vzz_1e21_V_per_m2": -3.26, "asymmetry": 0.91}, "C6": {"Vzz_1e21_V_per_m2": 3.58, "asymmetry": 0.66}, "C7": {"Vzz_1e21_V_per_m2": 3.45, "asymmetry": 0.2}, "C8": {"Vzz_1e21_V_per_m2": 2.63, "asymmetry": 0.81}, "C9": {"Vzz_1e21_V_per_m2": 3.44, "asymmetry": 0.26}, "C10": {"Vzz_1e21_V_per_m2": 2.55, "asymmetry": 0.34}, "C11": {"Vzz_1e21_V_per_m2": -1.93, "asymmetry": 0.57}, "C12": {"Vzz_1e21_V_per_m2": -2.33, "asymmetry": 0.39}, "C13": {"Vzz_1e21_V_per_m2": 0.8, "asymmetry": 0.07}, "H1": {"Vzz_1e21_V_per_m2": 2.84, "asymmetry": 0.08, "isotope": "2H", "quadrupole_coupling_size_MHz": 0.196, "highest_NQR_line_MHz": 0.151}, "H2": {"Vzz_1e21_V_per_m2": 2.89, "asymmetry": 0.06, "isotope": "2H", "quadrupole_coupling_size_MHz": 0.2, "highest_NQR_line_MHz": 0.153}, "H3": {"Vzz_1e21_V_per_m2": 2.83, "asymmetry": 0.05, "isotope": "2H", "quadrupole_coupling_size_MHz": 0.196, "highest_NQR_line_MHz": 0.149}, "H4": {"Vzz_1e21_V_per_m2": 2.78, "asymmetry": 0.1, "isotope": "2H", "quadrupole_coupling_size_MHz": 0.192, "highest_NQR_line_MHz": 0.149}, "H5": {"Vzz_1e21_V_per_m2": 2.83, "asymmetry": 0.07, "isotope": "2H", "quadrupole_coupling_size_MHz": 0.196, "highest_NQR_line_MHz": 0.15}, "H6": {"Vzz_1e21_V_per_m2": 3.14, "asymmetry": 0.23, "isotope": "2H", "quadrupole_coupling_size_MHz": 0.217, "highest_NQR_line_MHz": 0.175}, "H7": {"Vzz_1e21_V_per_m2": 2.77, "asymmetry": 0.08, "isotope": "2H", "quadrupole_coupling_size_MHz": 0.191, "highest_NQR_line_MHz": 0.147}, "H8": {"Vzz_1e21_V_per_m2": 2.79, "asymmetry": 0.05, "isotope": "2H", "quadrupole_coupling_size_MHz": 0.193, "highest_NQR_line_MHz": 0.147}, "H9": {"Vzz_1e21_V_per_m2": 2.8, "asymmetry": 0.03, "isotope": "2H", "quadrupole_coupling_size_MHz": 0.193, "highest_NQR_line_MHz": 0.147}, "H10": {"Vzz_1e21_V_per_m2": 3.02, "asymmetry": 0.22, "isotope": "2H", "quadrupole_coupling_size_MHz": 0.209, "highest_NQR_line_MHz": 0.168}, "H11": {"Vzz_1e21_V_per_m2": 2.78, "asymmetry": 0.04, "isotope": "2H", "quadrupole_coupling_size_MHz": 0.192, "highest_NQR_line_MHz": 0.146}, "H12": {"Vzz_1e21_V_per_m2": 2.75, "asymmetry": 0.02, "isotope": "2H", "quadrupole_coupling_size_MHz": 0.19, "highest_NQR_line_MHz": 0.144}, "O1": {"Vzz_1e21_V_per_m2": -15.4, "asymmetry": 0.13, "isotope": "17O", "quadrupole_coupling_size_MHz": 9.5, "highest_NQR_line_MHz": 2.84}, "O2": {"Vzz_1e21_V_per_m2": 11.5, "asymmetry": 0.23, "isotope": "17O", "quadrupole_coupling_size_MHz": 7.12, "highest_NQR_line_MHz": 2.11}, "O3": {"Vzz_1e21_V_per_m2": 12.4, "asymmetry": 0.18, "isotope": "17O", "quadrupole_coupling_size_MHz": 7.65, "highest_NQR_line_MHz": 2.28}, "N1": {"Vzz_1e21_V_per_m2": -6.65, "asymmetry": 0.39, "isotope": "14N", "quadrupole_coupling_size_MHz": 3.29, "highest_NQR_line_MHz": 2.79}, "N2": {"Vzz_1e21_V_per_m2": -8.6, "asymmetry": 0.06, "isotope": "14N", "quadrupole_coupling_size_MHz": 4.25, "highest_NQR_line_MHz": 3.26}, "N3": {"Vzz_1e21_V_per_m2": -8.98, "asymmetry": 0.41, "isotope": "14N", "quadrupole_coupling_size_MHz": 4.44, "highest_NQR_line_MHz": 3.78}, "S": {"Vzz_1e21_V_per_m2": 5.39, "asymmetry": 0.32, "isotope": "33S", "quadrupole_coupling_size_MHz": 9.05, "highest_NQR_line_MHz": 4.6}, "Cl": {"Vzz_1e21_V_per_m2": 35.5, "asymmetry": 0.07, "Vzz_axis": "towards a neighbouring C", "isotope": "35Cl", "quadrupole_coupling_size_MHz": 70.2, "highest_NQR_line_MHz": 35.1}}}, "ground_state": {"method": "r²SCAN+rVV10", "program": "dft", "energy_above_hull_meV_per_atom": 262, "magnetic_order": "none"}, "notes_on_the_results": {"notes": ["By Löwdin's projections, Cl's p orbital along the axis of Vzz holds 1.27 electrons, and the two across it 1.94 each on average. These counts move charge from anions to cations, so they compare only between sites with like neighbours, and to about 0.03 electron. In our tests such counts followed large changes of a gradient, but not always those of about 10%.", "Where the asymmetry is near 1, Vzz's sign and axis say little."]}, "run_times": {"this_property": ["r²SCAN+rVV10 single point with electric field gradients (66 atoms, 75 k-points): 55 s on 16 vCPUs (Intel Xeon).", "r²SCAN+rVV10 single point (66 atoms, 75 k-points): 87 s on 16 vCPUs (Intel Xeon).", "Together these used 38 vCPU-minutes."]}}